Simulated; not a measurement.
{"formula": "Cs2MgGeO4", "space_group": "Pc", "property": "refractive index and optical absorption", "method": {"name": "r²SCAN by independent particles, moved to HSE06's gap, without excitons, local fields, phonons or spin–orbit coupling", "program": "dft", "known_error": "In our tests on 54 crystals with direct gaps over 1.2 eV, it missed the refractive index measured below the gap by 3% on average, while Abbe numbers were about a quarter too high, and absorption near the edge was often only half the measured."}, "notes": ["The remaining notes are on the crystal's structure and ground state.", "The gap in r²SCAN is typically 20 to 30% too narrow, by our tests."], "structure": {"cell": {"a": 5.924, "b": 5.937, "c": 10.246, "beta": 125.32}, "sites": [["Cs", "2a", 0, 0.2224, 0], ["Cs", "2a", 0.2531, 0.277, 0.7535], ["Mg", "2a", 0.7472, 0.2711, 0.2516], ["Ge", "2a", 0.4967, 0.2287, 0.5014], ["O", "2a", 0.1414, 0.2508, 0.4173], ["O", "2a", 0.6172, 0.0368, 0.0916], ["O", "2a", 0.5484, 0.2545, 0.3496], ["O", "2a", 0.677, 0.439, 0.6471]], "relaxed_in": "r²SCAN", "starting_structure": "a guess, made by putting other elements into another crystal's structure, and relaxing or resizing it with learned potentials"}, "values": {"refractive_index_at_long_wavelengths": 1.72, "electronic_permittivity": 2.95, "refractive_index_at_589_nm": 1.74, "birefringence_at_long_wavelengths": 0.003, "birefringence_at_589_nm": 0.003, "abbe_number": 48, "onset_of_direct_absorption_at_1_per_μm_eV": 6.09, "onset_above_band_gap_eV": 0.66, "onset_of_direct_absorption_at_10_per_μm_eV": 6.75, "direct_absorption_at_589_nm_per_μm": 0, "efficiency_of_an_ideal_solar_cell_0.5_μm_thick_by_direct_absorption_percent": 0.0}, "ground_state": {"method": "r²SCAN", "program": "dft", "energy_above_hull_meV_per_atom": 0, "magnetic_order": "none"}, "notes_on_the_results": {"notes": ["Every transition is moved up by 0.92 eV, which makes the least direct gap 5.43 eV, as in HSE06. That is also its band gap.", "The transition across r²SCAN's least direct gap, at Γ, is forbidden or nearly so: its Kane energy 2|p|²/m is under 0.01 eV. The first transition at that point whose mean Kane energy is 1 eV or more lies 0.66 eV higher.", "Direct absorption that is under 1 per μm, but can still matter in a thick piece, begins at the least direct gap of 5.43 eV.", "The polarisations' onsets lie close together: their spread, from where one reaches 1 per μm to where all do, is 0.02 eV.", "Up to 12 eV, the mean ε₂, smoothed by 0.1 eV, has a peak of 3.6 at 7.6 eV.", "The onsets share the error of HSE06's gap. In our tests on crystals other than halides to which it gave 4 to 6 eV, HSE06 missed 14 measured band gaps by 0.4 eV on average, nearly always too narrow, and 28 edges of absorption by as much, either way."]}, "run_times": {"this_property": ["HSE06 single point with band energies (16 atoms, 24 k-points, bands at 4 k-points): 47 s on 16 vCPUs (Intel Xeon).", "r²SCAN single point with independent-particle optics (16 atoms, 60 k-points, 125 bands, k·p interpolation between the k-points): 2.1 min on 4 vCPUs (Intel Xeon).", "r²SCAN single point with independent-particle optics (16 atoms, 60 k-points, 1 k-point for the optics, 35 empty bands): 39 s on 4 vCPUs (Intel Xeon).", "Together these used 24 vCPU-minutes."]}}